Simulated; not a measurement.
{"formula": "UO3", "space_group": "P2_1/m", "property": "relaxed structure and ground state", "method": {"name": "PBE+D3", "program": "dft", "in_general": "The crystal is relaxed with density functional theory in a plane-wave PAW code, using PBE+D3, with spin. That is PBE, a GGA functional, with the D3(BJ) correction for dispersion forces. DFT starts from a learned potential's guess (PET-MAD or PET-OMat) where that lies near the starting structure, and from the starting structure too where the guess goes far. A few collinear magnetic orders are tried wherever a moment survives, and the relaxation keeps the starting symmetry unless such an order lowers it. All this is at 0 K, for perfectly ordered crystals, without zero-point energy, spin–orbit coupling or a Hubbard U."}, "notes": ["Uranium has no stable isotope, so this crystal is radioactive."], "structure": {"cell": {"a": 4.1, "b": 14.219, "c": 10.645, "beta": 93.04}, "sites": [["U", "2a", 0, 0, 0], ["U", "2e", 0.0674, 0.25, 0.3135], ["U", "2e", 0.2111, 0.25, 0.8074], ["U", "4f", 0.441, 0.5194, 0.6937], ["O", "2d", 0.5, 0, 0.5], ["O", "2e", 0.0443, 0.25, 0.1459], ["O", "2e", 0.1023, 0.25, 0.4803], ["O", "2e", 0.5314, 0.25, 0.9275], ["O", "2e", 0.8495, 0.25, 0.7057], ["O", "4f", 0.0005, 0.6166, 0.0726], ["O", "4f", 0.0545, 0.0481, 0.2701], ["O", "4f", 0.3782, 0.116, 0.713], ["O", "4f", 0.4347, 0.6606, 0.6756], ["O", "4f", 0.4725, 0.5294, 0.893]], "relaxed_in": "PBE+D3", "starting_structure": "a calculated one from the Materials Project", "before_relaxation": {"space_group": "P2_1", "cell": {"a": 4.075, "b": 14.51, "c": 10.486, "beta": 97.48}, "sites": [["U", "2a", 0.0026, 0, 0.0014], ["U", "2a", 0.1602, 0.2358, 0.343], ["U", "2a", 0.2017, 0.252, 0.8015], ["U", "2a", 0.3447, 0.516, 0.6656], ["U", "2a", 0.3854, 0.9759, 0.6992], ["O", "2a", 0.0043, 0.3843, 0.9243], ["O", "2a", 0.0177, 0.1187, 0.939], ["O", "2a", 0.0927, 0.455, 0.2278], ["O", "2a", 0.0971, 0.2404, 0.1706], ["O", "2a", 0.1527, 0.0534, 0.3279], ["O", "2a", 0.1982, 0.7441, 0.2976], ["O", "2a", 0.2248, 0.2359, 0.516], ["O", "2a", 0.2964, 0.496, 0.472], ["O", "2a", 0.3094, 0.3791, 0.7009], ["O", "2a", 0.3385, 0.6628, 0.6505], ["O", "2a", 0.3519, 0.1046, 0.7177], ["O", "2a", 0.3561, 0.8448, 0.6577], ["O", "2a", 0.4229, 0.5304, 0.8604], ["O", "2a", 0.4525, 0.7546, 0.0733], ["O", "2a", 0.4613, 0.9755, 0.9102]]}}, "values": {"volume_Å3_per_atom": 15.49, "density_g_per_cm3": 7.67, "formation_energy_eV_per_atom": -2.921, "band_gap_eV": 1.47, "least_direct_gap_eV": 1.47, "magnetic_order": "none"}, "notes_on_the_results": {"notes": ["Relaxed UO₃: space group P2_1/m, 40 atoms in the primitive cell, 15.49 Å³ per atom, 7.67 g/cm³", "The crystal began in space group P2_1 with 40 atoms in the primitive cell, and ended within 0.03 Å of this higher symmetry.", "Neighbours: U1 and U2 have 8 O (2 at 1.77 to 1.83, 4 at 2.34 to 2.43 and 2 at 2.91 to 2.95 Å, the nearest two 178 to 180° apart). U3 has 6 O (2 at 1.78 to 1.79 and 4 at 2.28 to 2.47 Å, the nearest two 171° apart) [1 more O at 2.88 Å]. U4 has 6 O at 1.95 to 2.13 Å [UO₆ octahedron, angles 78 to 111°]. O1 has 2 U at 2.11 Å (180° apart). O2, O3, O4 and O5 have 1 U at 1.77 to 1.79 Å. O6 and O8 have 2 U (1 at 1.83 to 1.95 and 1 at 2.28 to 2.47 Å) (156 to 157° apart). O7 has 4 U (2 at 2.12 to 2.13 and 2 at 2.91 to 2.95 Å, the nearest two 149° apart). O9 has 3 U (1 at 2.02, 1 at 2.40 and 1 at 2.43 Å). O10 has 3 U (1 at 2.12, 1 at 2.34 and 1 at 2.43 Å). The shortest U–U distance is 3.82 Å.", "DFT ends in this structure both from the starting structure and from a learned potential's guess.", "Formation energy: −2.921 eV per atom, from α-U (space group Cmcm) and O₂ molecules.", "Magnetism: no moments survive from a start with parallel spins.", "Band gap (PBE+D3): 1.47 eV, direct, at Γ. The conduction bands are as low at the zone-boundary point k = (0, 0, 0.5), to within 0.01 eV. Spin–orbit coupling, which is left out, may narrow this gap, as it does those of UO₃'s forms by 0.4 to 1.0 eV (Wei et al., 2025). Here k is in the reciprocal axes of the conventional cell."]}, "run_times": {"this_calculation": ["The learned potential PET-OMat, first guess at the structure, which DFT may not use (40 atoms): 12 s on 4 vCPUs (Intel Xeon).", "PBE+D3 single point, 2 runs (40 atoms, 20 k-points, spin-polarised): 65 s to 2.2 min each on 16 vCPUs.", "PBE+D3 relaxation, 4 runs (40 atoms): from 93 s (12 k-points, 12 steps) to 3.5 min (20 k-points, 10 steps) on 16 vCPUs, summing to 9.9 min.", "PBE+D3 single point with band energies, 2 runs (40 atoms, 20 k-points): 23 s (bands at 11 k-points) and 1.7 min (bands at 44 k-points) on 16 vCPUs.", "s-dftd3, D3 dispersion energies at several volumes (40 atoms): 1 s on 4 vCPUs (Intel Xeon).", "Together these used 4.1 vCPU-hours."]}}